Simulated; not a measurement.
{"series": "Wet etching of SiF₃–SiH₂OH, with 3 further water molecules", "what_changes": "the etchant", "about": "These values are gathered from the members' own records, and the series may have further members that aren't given here. A pair of members is compared in the methods that have both. The methods disagree on it if two put it in opposite orders, each by more than any stated margin, and it's otherwise too close to tell if one is within that margin. Signs are counted likewise. A percentage is null where the mean size is within the margin. Agreement between methods doesn't show that they're right.", "quantities": [{"quantity": "the free-energy barrier at 25 °C, in kJ/mol, as the largest rise from the separate reactants, their complex or an intermediate", "methods_and_checks": ["Each cluster is a free molecule, whose name gives the bond that breaks after a dash, or as atoms 1 and 2 of its SMILES, and one step's rate isn't a film's etch rate. The functionals' values are def2-TZVPD single points by PySCF 2.15.1, in SMD water unless another continuum is named, on B3LYP-D4's structures, which a learned potential proposed, and with B3LYP-D4's vibrations. Any CCSD(T) is Psi4 1.11's DLPNO, with MP2's correction to the basis limit and ωB97M-V's solvation. The separate reactants are the cluster alone, and the etchant with its waters, each at 1 mol/L but for water, which is pure. Every method's barrier is along the path whose top is the lowest found by ωB97M-V, though it may start from a minimum beside that path, and every method's highest free energy is on that same path, which needn't be the lowest by the other methods. These calculations missed their check against measurements. ωB97M-V's barriers are 13 kJ/mol (17%) off on average for molecules in water, and order 49 of 53 clearly different pairs rightly, but its differences are about as far off as the measured ones are large. Against films' etch rates it's 27 kJ/mol (30%) off for Si, Ge and their compounds, and 44 (54%) too low for metals' oxides. It orders only 24 of 35 clear pairs of films rightly, and wrongly makes nitride faster than silica in dilute HF, and Ge slower than Si in H₂O₂.", {"for": ["OH⁻"], "about": "Water's own path also runs in such a bath, so a barrier above water's doesn't mean that this etchant slows the step."}, {"for": ["H₂O₂, as an oxidant", "HO₂⁻, as an oxidant"], "about": "In our oxidations by peroxides, ωB97M-V is on average 14 kJ/mol (about 12% of the barrier) above CCSD(T) at 100 highest saddles whose O–O is over 1.7 Å, by up to 49, but on average level with it at 292 shorter ones. So a barrier with a long O–O is probably too high, and its choice between two mechanisms with unlike O–O lengths is unreliable."}, {"for": ["H₂O₂, as an oxidant", "HO₂⁻, as an oxidant"], "about": "The products' complex is the lowest oxidised form that was found, which may lie further steps beyond the last saddle."}], "members": [{"member": "water", "note": "Associative.", "ωB97M-V": 83.5, "PBE0-D3(BJ)": 93.0, "r²SCAN-D4": 90.3, "LC-ωPBE-D3(BJ)": 106.5, "CCSD(T)": 99.4, "ωB97M-V in C-PCM": 88.2}, {"member": "OH⁻", "note": "Associative.", "ωB97M-V": 94.7, "PBE0-D3(BJ)": 103.6, "r²SCAN-D4": 100.9, "LC-ωPBE-D3(BJ)": 112.6, "CCSD(T)": 108.7, "ωB97M-V in C-PCM": 90.8}, {"member": "HF", "note": "Associative.", "ωB97M-V": 83.1, "PBE0-D3(BJ)": 99.8, "r²SCAN-D4": 96.0, "LC-ωPBE-D3(BJ)": 105.9, "CCSD(T)": 96.8, "ωB97M-V in C-PCM": 91.6}, {"member": "F⁻", "note": "Associative.", "ωB97M-V": 79.8, "PBE0-D3(BJ)": 90.9, "r²SCAN-D4": 87.1, "LC-ωPBE-D3(BJ)": 100.5, "CCSD(T)": 91.1, "ωB97M-V in C-PCM": 77.3}, {"member": "HF₂⁻", "note": "Associative.", "ωB97M-V": 49.4, "PBE0-D3(BJ)": 70.2, "r²SCAN-D4": 63.8, "LC-ωPBE-D3(BJ)": 77.6, "CCSD(T)": 53.5, "ωB97M-V in C-PCM": 51.3}, {"member": "H₂O₂, as an oxidant", "note": "Oxidation in several steps.", "ωB97M-V": 50.9, "PBE0-D3(BJ)": 33.3, "r²SCAN-D4": 23.6, "LC-ωPBE-D3(BJ)": 68.2, "CCSD(T)": 51.8, "ωB97M-V in C-PCM": 55.3}, {"member": "HO₂⁻, as an oxidant", "note": "Oxidation in several steps.", "ωB97M-V": 66.2, "PBE0-D3(BJ)": 51.9, "r²SCAN-D4": 45.8, "LC-ωPBE-D3(BJ)": 63.9, "CCSD(T)": 66.1, "ωB97M-V in C-PCM": 67.6}], "agreement": {"margin": 4.0, "all methods": {"on_each_member's_sign": {"agree": 7, "disagree": 0}, "on_each_pair's_order": {"agree": 13, "disagree": 2, "too_close_to_tell": 6}}, "PBE0-D3(BJ) against ωB97M-V": {"on_each_member's_sign": {"agree": 7, "disagree": 0}, "on_each_pair's_order": {"agree": 15, "disagree": 1, "too_close_to_tell": 5}, "mean_difference": 5.01, "mean_absolute_difference_as_percent_of_the_mean_size": 19.5, "mean_absolute_difference_in_changes_between_members_as_percent_of_their_mean_size": 82.3}, "r²SCAN-D4 against ωB97M-V": {"on_each_member's_sign": {"agree": 7, "disagree": 0}, "on_each_pair's_order": {"agree": 16, "disagree": 1, "too_close_to_tell": 4}, "mean_difference": -0.0143, "mean_absolute_difference_as_percent_of_the_mean_size": 18.8, "mean_absolute_difference_in_changes_between_members_as_percent_of_their_mean_size": 88.4}, "LC-ωPBE-D3(BJ) against ωB97M-V": {"on_each_member's_sign": {"agree": 7, "disagree": 0}, "on_each_pair's_order": {"agree": 15, "disagree": 2, "too_close_to_tell": 4}, "mean_difference": 18.2, "mean_absolute_difference_as_percent_of_the_mean_size": 26.0, "mean_absolute_difference_in_changes_between_members_as_percent_of_their_mean_size": 49.4}, "CCSD(T) against ωB97M-V": {"on_each_member's_sign": {"agree": 7, "disagree": 0}, "on_each_pair's_order": {"agree": 17, "disagree": 0, "too_close_to_tell": 4}, "mean_difference": 8.54, "mean_absolute_difference_as_percent_of_the_mean_size": 11.8, "mean_absolute_difference_in_changes_between_members_as_percent_of_their_mean_size": 38.4}, "ωB97M-V in C-PCM against ωB97M-V": {"on_each_member's_sign": {"agree": 7, "disagree": 0}, "on_each_pair's_order": {"agree": 15, "disagree": 0, "too_close_to_tell": 6}, "mean_difference": 2.07, "mean_absolute_difference_as_percent_of_the_mean_size": 5.4, "mean_absolute_difference_in_changes_between_members_as_percent_of_their_mean_size": 25.0}}}, {"quantity": "the path's highest free energy above the separate reactants at 25 °C, in kJ/mol", "methods_and_checks": ["Each cluster is a free molecule, whose name gives the bond that breaks after a dash, or as atoms 1 and 2 of its SMILES, and one step's rate isn't a film's etch rate. The functionals' values are def2-TZVPD single points by PySCF 2.15.1, in SMD water unless another continuum is named, on B3LYP-D4's structures, which a learned potential proposed, and with B3LYP-D4's vibrations. Any CCSD(T) is Psi4 1.11's DLPNO, with MP2's correction to the basis limit and ωB97M-V's solvation. The separate reactants are the cluster alone, and the etchant with its waters, each at 1 mol/L but for water, which is pure. Every method's barrier is along the path whose top is the lowest found by ωB97M-V, though it may start from a minimum beside that path, and every method's highest free energy is on that same path, which needn't be the lowest by the other methods. These calculations missed their check against measurements. ωB97M-V's barriers are 13 kJ/mol (17%) off on average for molecules in water, and order 49 of 53 clearly different pairs rightly, but its differences are about as far off as the measured ones are large. Against films' etch rates it's 27 kJ/mol (30%) off for Si, Ge and their compounds, and 44 (54%) too low for metals' oxides. It orders only 24 of 35 clear pairs of films rightly, and wrongly makes nitride faster than silica in dilute HF, and Ge slower than Si in H₂O₂.", {"for": ["OH⁻"], "about": "Water's own path also runs in such a bath, so a barrier above water's doesn't mean that this etchant slows the step."}, {"for": ["H₂O₂, as an oxidant", "HO₂⁻, as an oxidant"], "about": "In our oxidations by peroxides, ωB97M-V is on average 14 kJ/mol (about 12% of the barrier) above CCSD(T) at 100 highest saddles whose O–O is over 1.7 Å, by up to 49, but on average level with it at 292 shorter ones. So a barrier with a long O–O is probably too high, and its choice between two mechanisms with unlike O–O lengths is unreliable."}, {"for": ["H₂O₂, as an oxidant", "HO₂⁻, as an oxidant"], "about": "The products' complex is the lowest oxidised form that was found, which may lie further steps beyond the last saddle."}], "members": [{"member": "water", "ωB97M-V": 83.5, "PBE0-D3(BJ)": 93.0, "r²SCAN-D4": 88.8, "LC-ωPBE-D3(BJ)": 106.5, "CCSD(T)": 99.4, "ωB97M-V in C-PCM": 88.2}, {"member": "OH⁻", "ωB97M-V": 14.3, "PBE0-D3(BJ)": 29.9, "r²SCAN-D4": 22.2, "LC-ωPBE-D3(BJ)": 37.0, "CCSD(T)": 34.7, "ωB97M-V in C-PCM": 5.4}, {"member": "HF", "ωB97M-V": 80.5, "PBE0-D3(BJ)": 98.7, "r²SCAN-D4": 88.6, "LC-ωPBE-D3(BJ)": 105.0, "CCSD(T)": 96.8, "ωB97M-V in C-PCM": 91.6}, {"member": "F⁻", "ωB97M-V": 47.7, "PBE0-D3(BJ)": 63.0, "r²SCAN-D4": 52.3, "LC-ωPBE-D3(BJ)": 75.9, "CCSD(T)": 65.1, "ωB97M-V in C-PCM": 40.7}, {"member": "HF₂⁻", "ωB97M-V": 32.5, "PBE0-D3(BJ)": 52.0, "r²SCAN-D4": 37.1, "LC-ωPBE-D3(BJ)": 65.3, "CCSD(T)": 45.8, "ωB97M-V in C-PCM": 28.9}, {"member": "H₂O₂, as an oxidant", "ωB97M-V": 50.9, "PBE0-D3(BJ)": 33.3, "r²SCAN-D4": 23.6, "LC-ωPBE-D3(BJ)": 68.2, "CCSD(T)": 51.8, "ωB97M-V in C-PCM": 55.3}, {"member": "HO₂⁻, as an oxidant", "ωB97M-V": 8.6, "PBE0-D3(BJ)": -0.4, "r²SCAN-D4": -12.3, "LC-ωPBE-D3(BJ)": 11.1, "CCSD(T)": 19.4, "ωB97M-V in C-PCM": 6.6}], "agreement": {"margin": 4.0, "all methods": {"on_each_member's_sign": {"agree": 6, "disagree": 1}, "on_each_pair's_order": {"agree": 16, "disagree": 2, "too_close_to_tell": 3}}, "PBE0-D3(BJ) against ωB97M-V": {"on_each_member's_sign": {"agree": 6, "disagree": 0, "too_close_to_tell": 1}, "on_each_pair's_order": {"agree": 17, "disagree": 1, "too_close_to_tell": 3}, "mean_difference": 7.36, "mean_absolute_difference_as_percent_of_the_mean_size": 32.9, "mean_absolute_difference_in_changes_between_members_as_percent_of_their_mean_size": 45.8}, "r²SCAN-D4 against ωB97M-V": {"on_each_member's_sign": {"agree": 6, "disagree": 1}, "on_each_pair's_order": {"agree": 17, "disagree": 1, "too_close_to_tell": 3}, "mean_difference": -2.53, "mean_absolute_difference_as_percent_of_the_mean_size": 24.7, "mean_absolute_difference_in_changes_between_members_as_percent_of_their_mean_size": 43.8}, "LC-ωPBE-D3(BJ) against ωB97M-V": {"on_each_member's_sign": {"agree": 7, "disagree": 0}, "on_each_pair's_order": {"agree": 18, "disagree": 0, "too_close_to_tell": 3}, "mean_difference": 21.6, "mean_absolute_difference_as_percent_of_the_mean_size": 47.5, "mean_absolute_difference_in_changes_between_members_as_percent_of_their_mean_size": 30.5}, "CCSD(T) against ωB97M-V": {"on_each_member's_sign": {"agree": 7, "disagree": 0}, "on_each_pair's_order": {"agree": 19, "disagree": 0, "too_close_to_tell": 2}, "mean_difference": 13.6, "mean_absolute_difference_as_percent_of_the_mean_size": 29.9, "mean_absolute_difference_in_changes_between_members_as_percent_of_their_mean_size": 19.9}, "ωB97M-V in C-PCM against ωB97M-V": {"on_each_member's_sign": {"agree": 7, "disagree": 0}, "on_each_pair's_order": {"agree": 18, "disagree": 0, "too_close_to_tell": 3}, "mean_difference": -0.186, "mean_absolute_difference_as_percent_of_the_mean_size": 13.1, "mean_absolute_difference_in_changes_between_members_as_percent_of_their_mean_size": 24.3}}}, {"quantity": "the free energy of the whole reaction with the neutral reagent, between separate molecules with no explicit water at 25 °C, in kJ/mol", "methods_and_checks": ["Each cluster is a free molecule, whose name gives the bond that breaks after a dash, or as atoms 1 and 2 of its SMILES, and one step's rate isn't a film's etch rate. The functionals' values are def2-TZVPD single points by PySCF 2.15.1, in SMD water unless another continuum is named, on B3LYP-D4's structures, which a learned potential proposed, and with B3LYP-D4's vibrations. Any CCSD(T) is Psi4 1.11's DLPNO, with MP2's correction to the basis limit and ωB97M-V's solvation. The separate reactants are the cluster alone, and the etchant with its waters, each at 1 mol/L but for water, which is pure.", "Against eight measured equilibria, ωB97M-V's net reactions are 28 kJ/mol (109%) too favourable for the four in which HF replaces a borate's OH, and 6 (47%) off on average for the rest.", {"for": ["HF"], "about": "Against the NBS tables (Wagman et al., J. Phys. Chem. Ref. Data 11, Suppl. 2, 1982), ωB97M-V in SMD hydrates a lone HF 14 kJ/mol (43%) too weakly, and a water 4 kJ/mol (16%) too strongly, which by itself makes the side with HF too high."}], "members": [{"member": "water", "ωB97M-V": -129.8, "PBE0-D3(BJ)": -112.2, "r²SCAN-D4": -127.8, "LC-ωPBE-D3(BJ)": -116.2, "CCSD(T)": -130.2, "ωB97M-V in C-PCM": -134.2}, {"member": "HF", "ωB97M-V": -141.5, "PBE0-D3(BJ)": -123.0, "r²SCAN-D4": -142.5, "LC-ωPBE-D3(BJ)": -125.7, "CCSD(T)": -144.5, "ωB97M-V in C-PCM": -143.5}, {"member": "H₂O₂, as an oxidant", "ωB97M-V": -571.3, "PBE0-D3(BJ)": -547.7, "r²SCAN-D4": -565.0, "LC-ωPBE-D3(BJ)": -559.6, "CCSD(T)": -585.9, "ωB97M-V in C-PCM": -574.1}], "agreement": {"margin": 4.0, "all methods": {"on_each_member's_sign": {"agree": 3, "disagree": 0}, "on_each_pair's_order": {"agree": 3, "disagree": 0}}, "PBE0-D3(BJ) against ωB97M-V": {"on_each_member's_sign": {"agree": 3, "disagree": 0}, "on_each_pair's_order": {"agree": 3, "disagree": 0}, "mean_difference": 19.9, "mean_absolute_difference_as_percent_of_the_mean_size": 7.1, "mean_absolute_difference_in_changes_between_members_as_percent_of_their_mean_size": 1.4}, "r²SCAN-D4 against ωB97M-V": {"on_each_member's_sign": {"agree": 3, "disagree": 0}, "on_each_pair's_order": {"agree": 3, "disagree": 0}, "mean_difference": 2.43, "mean_absolute_difference_as_percent_of_the_mean_size": 1.1, "mean_absolute_difference_in_changes_between_members_as_percent_of_their_mean_size": 1.7}, "LC-ωPBE-D3(BJ) against ωB97M-V": {"on_each_member's_sign": {"agree": 3, "disagree": 0}, "on_each_pair's_order": {"agree": 3, "disagree": 0}, "mean_difference": 13.7, "mean_absolute_difference_as_percent_of_the_mean_size": 4.9, "mean_absolute_difference_in_changes_between_members_as_percent_of_their_mean_size": 0.9}, "CCSD(T) against ωB97M-V": {"on_each_member's_sign": {"agree": 3, "disagree": 0}, "on_each_pair's_order": {"agree": 3, "disagree": 0}, "mean_difference": -6.0, "mean_absolute_difference_as_percent_of_the_mean_size": 2.1, "mean_absolute_difference_in_changes_between_members_as_percent_of_their_mean_size": 3.2}, "ωB97M-V in C-PCM against ωB97M-V": {"on_each_member's_sign": {"agree": 3, "disagree": 0}, "on_each_pair's_order": {"agree": 3, "disagree": 0}, "mean_difference": -3.07, "mean_absolute_difference_as_percent_of_the_mean_size": 1.1, "mean_absolute_difference_in_changes_between_members_as_percent_of_their_mean_size": 0.5}}}]}